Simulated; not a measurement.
{"formula": "Sc3MgFe2", "space_group": "P4/mmm", "property": "relaxed structure and formation energy", "method": {"name": "r²SCAN", "program": "dft", "known_error": "On magnetic metals in our tests, it missed measured formation enthalpies by 0.08 eV per atom and volumes by 2% on average. Its competing phases and elements may have used any of our builds. Put on one zero, their energies agreed within 0.13 meV per atom in nine of ten, but about one magnetic run in fifty ended in another state."}, "notes": ["A learned potential took the relaxation's first steps, and DFT finished it. No distortion of lower symmetry was looked for, except any that an order of spins or orbitals brings, so the crystal may be unstable against one.", "The hull is built from a list of measured and predicted phases of these elements, in the same method. Most of those were relaxed by a learned potential and then loosely by DFT, which in a few left the potential's cell as it was.", "In our tests the cohesive energies of 22 transition metals missed by 0.4 eV per atom on average, and a compound carries its elements' errors in proportion.", "The states at the Fermi level are averaged over about 0.1 eV.", "A label such as Sc1 counts that element's sites, in the structure's order.", "The formation energy is relative to hcp Sc (ferromagnetic in r²SCAN, unlike the real metal; the moments lower that metal by about 40 meV per Sc atom), hcp Mg and ferromagnetic bcc Fe.", "Our list of phases has no other structure of this formula, so none was compared.", "r²SCAN puts the magnetic metals Cr, Fe and Co too low in energy beside many of their compounds, so one that has been made can seem unstable, most of all where that element is among its competing phases. In our tests, the formation energies of CoSb, Co₂P, Zr₂Co, HfCo₂, FeGe, FeSi and Cr₃Si lay about 0.1 to 0.2 eV per atom above measured ones, but those of Pt's alloys with Cr or Fe (CrPt₃, FePt, FePt₃ and Fe₃Pt) lay about as far below.", "r²SCAN can give a metal moments that are too large, or that the real one lacks, and can choose the wrong order."], "structure": {"cell": {"a": 3.351, "c": 10.298}, "sites": [["Sc", "1a", 0, 0, 0], ["Sc", "2g", 0, 0, 0.2899], ["Mg", "1d", 0.5, 0.5, 0.5], ["Fe", "2h", 0.5, 0.5, 0.131]], "relaxed_in": "r²SCAN", "before_relaxation": {"source": "a calculated one from the Alexandria database", "space_group": "P4/mmm", "cell": {"a": 3.156, "c": 10.819}, "sites": [["Sc", "1a", 0, 0, 0], ["Sc", "2g", 0, 0, 0.2787], ["Mg", "1d", 0.5, 0.5, 0.5], ["Fe", "2h", 0.5, 0.5, 0.1492]]}}, "values": {"formation_energy_eV_per_atom": 0.006, "energy_above_hull_meV_per_atom": 102, "cohesive_energy_eV_per_atom": 3.85, "band_gap_eV": 0.0, "states_at_fermi_level_per_eV_per_atom": 0.57, "unenhanced_sommerfeld_coefficient_mJ_per_K2_per_mol_of_atoms": 1.35, "density_g_per_cm3": 3.89, "volume_Å3_per_atom": 19.27, "magnetic_order": "antiferromagnetic", "kind_of_order_is_decided_in_this_method": true, "net_moment_μB_per_formula_unit": 0.0, "dimensions_of_bonding": 3, "is_polar": false, "nearest_neighbours_Å": {"Fe–Fe": 2.7, "Sc–Fe": 2.73, "Sc–Mg": 3.21}, "neighbours": {"Sc1": "8 Fe at 2.73 Å and 6 Sc (2 at 2.98 and 4 at 3.35 Å)", "Sc2": "4 Fe at 2.88 Å, 5 Sc (1 at 2.98 and 4 at 3.35 Å) and 4 Mg at 3.21 Å", "Mg": "8 Sc at 3.21 Å and 4 Mg at 3.35 Å", "Fe": "1 Fe at 2.70 Å and 8 Sc (4 at 2.73 and 4 at 2.88 Å)"}, "shortest_distances_of_other_pairs_Å": {"Mg–Fe": 3.8}, "lowest_mixture_of_other_formulas": [{"formula": "ScFe2", "space_group": "Fd-3m", "share_of_atoms": 0.5, "formation_energy_eV_per_atom": -0.164, "structure_is_from": "the Materials Project"}, {"formula": "Sc4Mg3", "space_group": "I4/mmm", "share_of_atoms": 0.389, "formation_energy_eV_per_atom": -0.036, "structure_is_from": "Alexandria"}, {"formula": "Sc", "share_of_atoms": 0.111}], "energy_above_that_mixture_meV_per_atom": 102}, "run_times": {"relaxation_and_ground_state": ["The learned potential PET-OMat, first guess at the structure, which DFT may not use (6 atoms): 8 s on 4 vCPUs (AMD EPYC).", "r²SCAN single point, 4 runs (spin-polarised): from 16 s (6 atoms, 100 k-points) to 33 s (12 atoms, 144 k-points, light settings) on 4 vCPUs (Intel Xeon), summing to 1.8 min.", "r²SCAN relaxation, 4 runs (spin-polarised): from 10 s (6 atoms, 324 k-points, 4 steps) to 31 s (6 atoms, 392 k-points, 13 steps) on 16 vCPUs (AMD EPYC), summing to 73 s.", "r²SCAN relaxation, 2 runs (6 atoms): 15 s (392 k-points, 3 steps) and 25 s (324 k-points, 7 steps) on 4 vCPUs (Intel Xeon).", "r²SCAN single point, 14 runs: from 10 s (6 atoms, 288 k-points, light settings) to 48 s (12 atoms, 144 k-points, spin-polarised, light settings) on 4 vCPUs (Intel Xeon), summing to 6.6 min.", "r²SCAN single point, 3 runs (spin-polarised): from 18 s (12 atoms, 484 k-points) to 23 s (12 atoms, 384 k-points) on 16 vCPUs, summing to 60 s.", "r²SCAN single point with band energies (12 atoms, 484 k-points, bands at 120 k-points, spin-polarised): 15 s on 16 vCPUs (AMD EPYC).", "Together these used 76 vCPU-minutes."]}}